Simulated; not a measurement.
{"material": "amorphous BeSiO₃ on GaN", "family": "amorphous insulators on GaN and silicon carbide", "design": {"channel": "GaN", "host": "Si", "guest": "Be", "share": 0.5, "nitrogen": 0}, "what": "one periodic stack of amorphous BeSiO₃ and GaN(0001), with two interfaces", "formula": "Be27Ga120H18N120O90Si27", "method": "Quenched from the melt with the learned potential PET-MAD, and partly relaxed in r²SCAN with the channel's inner planes held. The barriers use this stack's line-up, HSE06 edges for the channel, and dielectric-dependent PBE0 edges for the vibrating glass. The channel is two mirrored halves, whose backs are capped with hydrogen and face each other across a gap.", "check_against_measurements": {"summary": "Barriers for holes were compared with 18 photoemission values from three groups, mostly of simple oxides on GaN. A change of insulator within one group's values was 0.63 eV off, against 1.03 eV for predicting no change, but among the metal oxides alone it was hardly better than predicting no change. Barriers for electrons failed the same check (1.6 eV off, no better than no change), and oxynitrides, the interface's own dipole and the other properties are unchecked.", "properties": {"barrier for holes": {"bar": "missed, with an error in a change of 0.63 eV, where 0.5 was allowed and predicting no change gives 1.03", "least_change_taken_as_resolved": "0.65 eV"}}, "failed": {"barrier for electrons": "an error in a change of 1.63 eV, against a bar of 0.50 and 1.60 for predicting no change"}}, "known_limit": "Against 12 measured cases on GaN and SiC, ten of this method's conduction edges were within about 0.8 eV, as often high as low. MgO's was about 3 eV too low, and that of an oxide of Al and Ti 1.5 eV too high. So a change in the barrier for electrons between insulators was no better than predicting none.", "caveats": ["By our own rule, a cell is partly crystallised if its cations' strongest Bragg peak is over half a perfect crystal's. Glassy ones have 0.15 to 0.4 of it, and some lie between.", "The hybrid's gaps of these glasses can miss those of real films by about 2 eV either way. Silica's is 9.9 eV against a measured 8.9 (Afanas'ev and Stesmans, 2000), and MgO's barriers on GaN are 2.3 eV for holes and 0.1 for electrons, against a measured 1.2 and 2.8 (Supardan and colleagues, 2019)."], "against_photoemission": "This very pair wasn't compared. In the check's SiO₂ on GaN, the barrier for holes is within 0.1 eV of the median of 2 series of measurements (whose values span 1.2 eV). This design may miss by another amount.", "quench_ps": 13.8, "partly_crystallised": false, "strongest_bragg_peak_of_the_cations": 0.205, "barriers_ev": {"electrons": 4.423, "holes": 1.406}, "r2scan_gap_at_one_k_point_ev": 1.006, "largest_force_left_ev_angstrom": 0.05, "structure_from_learned_potential": {"lattice_angstrom": [[9.567, 5.524, 0.0], [-9.567, 5.524, 0.0], [0.0, 0.0, 47.033]], "sites_fractional": [["Ga", 0.0147, 0.5027, 0.5965], ["Ga", 0.1668, 0.8364, 0.5939], ["Ga", 0.9988, 0.996, 0.5942], ["Ga", 0.1668, 0.3295, 0.5952], ["Ga", 0.3388, 0.669, 0.5954], ["Ga", 0.3323, 0.1653, 0.5938], ["Ga", 0.5044, 0.5033, 0.5961], ["Ga", 0.6683, 0.8356, 0.5929], ["Ga", 0.4905, 0.9932, 0.5977], ["Ga", 0.6765, 0.3389, 0.5986], ["Ga", 0.8377, 0.6682, 0.5972], ["Ga", 0.8373, 0.1714, 0.598], ["N", 0.1732, 0.6715, 0.5824], ["N", 0.3333, 0.0025, 0.5806], ["N", 0.1656, 0.1654, 0.5812], ["N", 0.3331, 0.4971, 0.5829], ["N", 0.5, 0.8353, 0.5812], ["N", 0.5069, 0.335, 0.5851], ["N", 0.6727, 0.6671, 0.582], ["N", 0.8361, 0.0064, 0.5833], ["N", 0.6652, 0.1655, 0.5862], ["N", 0.8421, 0.5012, 0.5844], ["N", 0.9965, 0.8309, 0.5811], ["N", 0.0012, 0.3312, 0.5823], ["Ga", 0.1677, 0.6673, 0.541], ["Ga", 0.3336, 0.0, 0.5403], ["Ga", 0.1664, 0.1666, 0.5403], ["Ga", 0.3331, 0.4996, 0.5412], ["Ga", 0.4991, 0.8338, 0.5406], ["Ga", 0.5016, 0.3339, 0.5418], ["Ga", 0.6681, 0.6665, 0.5409], ["Ga", 0.834, 0.0017, 0.5411], ["Ga", 0.666, 0.1661, 0.5425], ["Ga", 0.8347, 0.5005, 0.5419], ["Ga", 0.9991, 0.8325, 0.5404], ["Ga", 0.9999, 0.3327, 0.541], ["N", 0.0, 0.5, 0.5277], ["N", 0.1667, 0.8333, 0.5277], ["N", 0.0, 0.0, 0.5277], ["N", 0.1667, 0.3333, 0.5277], ["N", 0.3333, 0.6667, 0.5277], ["N", 0.3333, 0.1667, 0.5277], ["N", 0.5, 0.5, 0.5277], ["N", 0.6667, 0.8333, 0.5277], ["N", 0.5, 0.0, 0.5277], ["N", 0.6667, 0.3333, 0.5277], ["N", 0.8333, 0.6667, 0.5277], ["N", 0.8333, 0.1667, 0.5277], ["Ga", 0.0, 0.5, 0.4861], ["Ga", 0.1667, 0.8333, 0.4861], ["Ga", 0.0, 0.0, 0.4861], ["Ga", 0.1667, 0.3333, 0.4861], ["Ga", 0.3333, 0.6667, 0.4861], ["Ga", 0.3333, 0.1667, 0.4861], ["Ga", 0.5, 0.5, 0.4861], ["Ga", 0.6667, 0.8333, 0.4861], ["Ga", 0.5, 0.0, 0.4861], ["Ga", 0.6667, 0.3333, 0.4861], ["Ga", 0.8333, 0.6667, 0.4861], ["Ga", 0.8333, 0.1667, 0.4861], ["N", 0.1667, 0.6667, 0.4725], ["N", 0.3333, 1.0, 0.4725], ["N", 0.1667, 0.1667, 0.4725], ["N", 0.3333, 0.5, 0.4725], ["N", 0.5, 0.8333, 0.4725], ["N", 0.5, 0.3333, 0.4725], ["N", 0.6667, 0.6667, 0.4725], ["N", 0.8333, 1.0, 0.4725], ["N", 0.6667, 0.1667, 0.4725], ["N", 0.8333, 0.5, 0.4725], ["N", 0.0, 0.8333, 0.4725], ["N", 1.0, 0.3333, 0.4725], ["Ga", 0.1667, 0.6667, 0.4309], ["Ga", 0.3333, 1.0, 0.4309], ["Ga", 0.1667, 0.1667, 0.4309], ["Ga", 0.3333, 0.5, 0.4309], ["Ga", 0.5, 0.8333, 0.4309], ["Ga", 0.5, 0.3333, 0.4309], ["Ga", 0.6667, 0.6667, 0.4309], ["Ga", 0.8333, 1.0, 0.4309], ["Ga", 0.6667, 0.1667, 0.4309], ["Ga", 0.8333, 0.5, 0.4309], ["Ga", 0.0, 0.8333, 0.4309], ["Ga", 1.0, 0.3333, 0.4309], ["N", 0.0, 0.5, 0.4173], ["N", 0.1667, 0.8333, 0.4173], ["N", 0.0, 0.0, 0.4173], ["N", 0.1667, 0.3333, 0.4173], ["N", 0.3333, 0.6667, 0.4173], ["N", 0.3333, 0.1667, 0.4173], ["N", 0.5, 0.5, 0.4173], ["N", 0.6667, 0.8333, 0.4173], ["N", 0.5, 0.0, 0.4173], ["N", 0.6667, 0.3333, 0.4173], ["N", 0.8333, 0.6667, 0.4173], ["N", 0.8333, 0.1667, 0.4173], ["Ga", 0.0, 0.5, 0.3757], ["Ga", 0.1667, 0.8333, 0.3757], ["Ga", 0.0, 0.0, 0.3757], ["Ga", 0.1667, 0.3333, 0.3757], ["Ga", 0.3333, 0.6667, 0.3757], ["Ga", 0.3333, 0.1667, 0.3757], ["Ga", 0.5, 0.5, 0.3757], ["Ga", 0.6667, 0.8333, 0.3757], ["Ga", 0.5, 0.0, 0.3757], ["Ga", 0.6667, 0.3333, 0.3757], ["Ga", 0.8333, 0.6667, 0.3757], ["Ga", 0.8333, 0.1667, 0.3757], ["N", 0.1667, 0.6667, 0.3621], ["N", 0.3333, 1.0, 0.3621], ["N", 0.1667, 0.1667, 0.3621], ["N", 0.3333, 0.5, 0.3621], ["N", 0.5, 0.8333, 0.3621], ["N", 0.5, 0.3333, 0.3621], ["N", 0.6667, 0.6667, 0.3621], ["N", 0.8333, 1.0, 0.3621], ["N", 0.6667, 0.1667, 0.3621], ["N", 0.8333, 0.5, 0.3621], ["N", 0.0, 0.8333, 0.3621], ["N", 1.0, 0.3333, 0.3621], ["H", 0.3333, 1.0, 0.3404], ["H", 0.1667, 0.1667, 0.3404], ["H", 0.3333, 0.5, 0.3404], ["H", 0.5, 0.8333, 0.3404], ["H", 0.6667, 0.6667, 0.3404], ["H", 0.6667, 0.1667, 0.3404], ["H", 0.8333, 0.5, 0.3404], ["H", 0.0, 0.8333, 0.3404], ["H", 1.0, 0.3333, 0.3404], ["Ga", 0.9987, 0.5016, 0.0024], ["Ga", 0.1681, 0.8385, 0.0005], ["Ga", 0.0061, 0.002, 0.9992], ["Ga", 0.1664, 0.3356, 0.9997], ["Ga", 0.3389, 0.6774, 0.9984], ["Ga", 0.3348, 0.1711, 0.0037], ["Ga", 0.5024, 0.5048, 0.999], ["Ga", 0.6623, 0.8283, 0.0014], ["Ga", 0.5021, 0.0071, 0.0002], ["Ga", 0.661, 0.3364, 0.9947], ["Ga", 0.8283, 0.6626, 0.0013], ["Ga", 0.8351, 0.1673, 0.003], ["N", 0.1704, 0.6724, 0.0129], ["N", 0.3322, 0.0021, 0.0152], ["N", 0.1658, 0.1704, 0.0146], ["N", 0.3326, 0.507, 0.0119], ["N", 0.5013, 0.8394, 0.0145], ["N", 0.5029, 0.3374, 0.014], ["N", 0.665, 0.6655, 0.0155], ["N", 0.8352, 0.9991, 0.0117], ["N", 0.6713, 0.1743, 0.0118], ["N", 0.828, 0.4946, 0.0137], ["N", 0.9982, 0.8311, 0.0132], ["N", 0.999, 0.3333, 0.0144], ["Ga", 0.1684, 0.6682, 0.055], ["Ga", 0.3332, 0.9998, 0.0559], ["Ga", 0.1664, 0.1673, 0.0556], ["Ga", 0.3339, 0.5015, 0.0542], ["Ga", 0.4996, 0.8337, 0.0554], ["Ga", 0.502, 0.3349, 0.055], ["Ga", 0.666, 0.6656, 0.0559], ["Ga", 0.8337, 0.9991, 0.0551], ["Ga", 0.6665, 0.1688, 0.0546], ["Ga", 0.8311, 0.4981, 0.0548], ["Ga", 0.9998, 0.8325, 0.055], ["Ga", 0.0006, 0.3336, 0.0558], ["N", 0.0, 0.5, 0.0688], ["N", 0.1667, 0.8333, 0.0688], ["N", 0.0, 0.0, 0.0688], ["N", 0.1667, 0.3333, 0.0688], ["N", 0.3333, 0.6667, 0.0688], ["N", 0.3333, 0.1667, 0.0688], ["N", 0.5, 0.5, 0.0688], ["N", 0.6667, 0.8333, 0.0688], ["N", 0.5, 0.0, 0.0688], ["N", 0.6667, 0.3333, 0.0688], ["N", 0.8333, 0.6667, 0.0688], ["N", 0.8333, 0.1667, 0.0688], ["Ga", 0.0, 0.5, 0.1104], ["Ga", 0.1667, 0.8333, 0.1104], ["Ga", 0.0, 0.0, 0.1104], ["Ga", 0.1667, 0.3333, 0.1104], ["Ga", 0.3333, 0.6667, 0.1104], ["Ga", 0.3333, 0.1667, 0.1104], ["Ga", 0.5, 0.5, 0.1104], ["Ga", 0.6667, 0.8333, 0.1104], ["Ga", 0.5, 0.0, 0.1104], ["Ga", 0.6667, 0.3333, 0.1104], ["Ga", 0.8333, 0.6667, 0.1104], ["Ga", 0.8333, 0.1667, 0.1104], ["N", 0.1667, 0.6667, 0.1241], ["N", 0.3333, 1.0, 0.1241], ["N", 0.1667, 0.1667, 0.1241], ["N", 0.3333, 0.5, 0.1241], ["N", 0.5, 0.8333, 0.1241], ["N", 0.5, 0.3333, 0.1241], ["N", 0.6667, 0.6667, 0.1241], ["N", 0.8333, 1.0, 0.1241], ["N", 0.6667, 0.1667, 0.1241], ["N", 0.8333, 0.5, 0.1241], ["N", 0.0, 0.8333, 0.1241], ["N", 1.0, 0.3333, 0.1241], ["Ga", 0.1667, 0.6667, 0.1657], ["Ga", 0.3333, 1.0, 0.1657], ["Ga", 0.1667, 0.1667, 0.1657], ["Ga", 0.3333, 0.5, 0.1657], ["Ga", 0.5, 0.8333, 0.1657], ["Ga", 0.5, 0.3333, 0.1657], ["Ga", 0.6667, 0.6667, 0.1657], ["Ga", 0.8333, 1.0, 0.1657], ["Ga", 0.6667, 0.1667, 0.1657], ["Ga", 0.8333, 0.5, 0.1657], ["Ga", 0.0, 0.8333, 0.1657], ["Ga", 1.0, 0.3333, 0.1657], ["N", 0.0, 0.5, 0.1793], ["N", 0.1667, 0.8333, 0.1793], ["N", 0.0, 0.0, 0.1793], ["N", 0.1667, 0.3333, 0.1793], ["N", 0.3333, 0.6667, 0.1793], ["N", 0.3333, 0.1667, 0.1793], ["N", 0.5, 0.5, 0.1793], ["N", 0.6667, 0.8333, 0.1793], ["N", 0.5, 0.0, 0.1793], ["N", 0.6667, 0.3333, 0.1793], ["N", 0.8333, 0.6667, 0.1793], ["N", 0.8333, 0.1667, 0.1793], ["Ga", 0.0, 0.5, 0.2209], ["Ga", 0.1667, 0.8333, 0.2209], ["Ga", 0.0, 0.0, 0.2209], ["Ga", 0.1667, 0.3333, 0.2209], ["Ga", 0.3333, 0.6667, 0.2209], ["Ga", 0.3333, 0.1667, 0.2209], ["Ga", 0.5, 0.5, 0.2209], ["Ga", 0.6667, 0.8333, 0.2209], ["Ga", 0.5, 0.0, 0.2209], ["Ga", 0.6667, 0.3333, 0.2209], ["Ga", 0.8333, 0.6667, 0.2209], ["Ga", 0.8333, 0.1667, 0.2209], ["N", 0.1667, 0.6667, 0.2345], ["N", 0.3333, 1.0, 0.2345], ["N", 0.1667, 0.1667, 0.2345], ["N", 0.3333, 0.5, 0.2345], ["N", 0.5, 0.8333, 0.2345], ["N", 0.5, 0.3333, 0.2345], ["N", 0.6667, 0.6667, 0.2345], ["N", 0.8333, 1.0, 0.2345], ["N", 0.6667, 0.1667, 0.2345], ["N", 0.8333, 0.5, 0.2345], ["N", 0.0, 0.8333, 0.2345], ["N", 1.0, 0.3333, 0.2345], ["H", 0.3333, 1.0, 0.2562], ["H", 0.1667, 0.1667, 0.2562], ["H", 0.3333, 0.5, 0.2562], ["H", 0.5, 0.8333, 0.2562], ["H", 0.6667, 0.6667, 0.2562], ["H", 0.6667, 0.1667, 0.2562], ["H", 0.8333, 0.5, 0.2562], ["H", 0.0, 0.8333, 0.2562], ["H", 1.0, 0.3333, 0.2562], ["O", 0.3647, 0.739, 0.9575], ["O", 0.4058, 0.1538, 0.827], ["O", 0.646, 0.4739, 0.7444], ["O", 0.05, 0.9975, 0.9618], ["O", 0.2848, 0.1337, 0.6322], ["Si", 0.7822, 0.5965, 0.9322], ["O", 0.6341, 0.55, 0.9159], ["O", 0.8255, 0.4697, 0.9248], ["O", 0.3898, 0.3394, 0.9159], ["O", 0.4694, 0.8712, 0.6852], ["O", 0.8703, 0.2325, 0.6382], ["Si", 0.4894, 0.4028, 0.7326], ["Si", 0.6032, 0.8593, 0.6949], ["O", 0.6051, 0.3132, 0.9561], ["O", 0.2928, 0.7869, 0.7271], ["Si", 0.6141, 0.8122, 0.7584], ["O", 0.8101, 0.5771, 0.7884], ["Be", 0.2308, 0.1331, 0.84], ["Si", 0.1963, 0.611, 0.793], ["Si", 0.5358, 0.5892, 0.8392], ["O", 0.8275, 0.0494, 0.8943], ["O", 0.052, 0.1071, 0.7627], ["O", 0.0917, 0.4965, 0.6316], ["O", 0.5699, 0.7127, 0.6771], ["O", 0.6964, 0.6564, 0.829], ["Si", 0.9845, 0.4938, 0.9319], ["Si", 0.2432, 0.2056, 0.9017], ["Be", 0.7762, 0.1091, 0.8233], ["Si", 0.3572, 0.7361, 0.8446], ["Si", 0.1964, 0.0235, 0.9495], ["O", 0.6979, 0.1791, 0.8295], ["O", 0.1536, 0.1097, 0.6798], ["Be", 0.8042, 0.1372, 0.7115], ["Be", 0.3194, 0.7395, 0.6987], ["O", 0.6818, 0.1715, 0.913], ["O", 0.1998, 0.9657, 0.8439], ["O", 0.0457, 0.4956, 0.7836], ["O", 0.6947, 0.7891, 0.8796], ["O", 0.8184, 0.3923, 0.7522], ["O", 0.7429, 0.0044, 0.6943], ["Si", 0.7221, 0.4363, 0.7694], ["Be", 0.0684, 0.7038, 0.6812], ["O", 0.7471, 0.3822, 0.6409], ["O", 0.1971, 0.0015, 0.7263], ["O", 0.1956, 0.6927, 0.675], ["O", 0.1056, 0.2105, 0.9122], ["O", 0.5179, 0.5399, 0.634], ["O", 0.3636, 0.6589, 0.6358], ["Si", 0.0462, 0.8461, 0.8557], ["O", 0.0077, 0.9868, 0.6344], ["Be", 0.5678, 0.1677, 0.8902], ["O", 0.4849, 0.4761, 0.7042], ["Be", 0.0445, 0.3477, 0.6475], ["Be", 0.0053, 0.8307, 0.6464], ["Si", 0.8241, 0.9361, 0.8714], ["O", 0.8608, 0.1336, 0.9454], ["O", 0.606, 0.3109, 0.7908], ["Be", 0.9678, 0.0944, 0.8203], ["O", 0.2205, 0.057, 0.916], ["O", 0.4741, 0.637, 0.9195], ["Be", 0.4469, 0.2117, 0.7972], ["O", 0.219, 0.6232, 0.827], ["Si", 0.3597, 0.8536, 0.7569], ["Si", 0.185, 0.9878, 0.6924], ["Si", 0.7368, 0.0635, 0.9198], ["O", 0.5801, 0.7686, 0.7242], ["O", 0.4426, 0.0508, 0.8762], ["Si", 0.3316, 0.1023, 0.7462], ["Be", 0.591, 0.6524, 0.894], ["Be", 0.1826, 0.7015, 0.8885], ["O", 0.7725, 0.6101, 0.9653], ["O", 0.3119, 0.7159, 0.8773], ["O", 0.1334, 0.2695, 0.6356], ["O", 0.3943, 0.4159, 0.7579], ["O", 0.0943, 0.6398, 0.9165], ["Be", 0.4683, 0.6015, 0.7032], ["Be", 0.1768, 0.4845, 0.7062], ["Si", 0.9003, 0.0914, 0.7645], ["Be", 0.8353, 0.5384, 0.6532], ["O", 0.9267, 0.5483, 0.6807], ["O", 0.9667, 0.923, 0.8685], ["Be", 0.4563, 0.308, 0.9516], ["O", 0.8364, 0.0185, 0.8409], ["O", 0.4088, 0.0195, 0.756], ["Si", 0.1466, 0.1324, 0.6462], ["Be", 0.4696, 0.5002, 0.9319], ["O", 0.4583, 0.4465, 0.9625], ["Be", 0.1574, 0.1344, 0.7856], ["O", 0.4033, 0.9424, 0.6318], ["O", 0.6128, 0.7599, 0.9658], ["O", 0.8086, 0.279, 0.6909], ["O", 0.8874, 0.1363, 0.7974], ["Si", 0.7481, 0.2446, 0.6568], ["Si", 0.8037, 0.598, 0.8226], ["Be", 0.4606, 0.9838, 0.665], ["Si", 0.514, 0.7651, 0.9416], ["O", 0.0989, 0.7783, 0.8799], ["Si", 0.3751, 0.0158, 0.8457], ["O", 0.905, 0.7354, 0.9186], ["O", 0.0483, 0.479, 0.7248], ["O", 0.5763, 0.6706, 0.7747], ["O", 0.049, 0.8358, 0.6814], ["Be", 0.9705, 0.446, 0.7563], ["O", 0.509, 0.8671, 0.7661], ["O", 0.4414, 0.4769, 0.8137], ["O", 0.5907, 0.3114, 0.897], ["O", 0.601, 0.9115, 0.9249], ["O", 0.3064, 0.5684, 0.7796], ["O", 0.1418, 0.8497, 0.6317], ["O", 0.8769, 0.1771, 0.7391], ["O", 0.0005, 0.369, 0.9187], ["Si", 0.4279, 0.5312, 0.7823], ["Be", 0.6929, 0.3078, 0.8232], ["Si", 0.0258, 0.2526, 0.9352], ["O", 0.0092, 0.5109, 0.9647], ["O", 0.6408, 0.8257, 0.6306], ["O", 0.2441, 0.7674, 0.7811], ["O", 0.3059, 0.1552, 0.777], ["O", 0.3268, 0.1645, 0.9639], ["O", 0.7751, 0.9272, 0.7613], ["O", 0.3951, 0.8911, 0.8325], ["Be", 0.3546, 0.8805, 0.9553], ["O", 0.2091, 0.8824, 0.9589], ["Be", 0.6732, 0.3098, 0.9251], ["O", 0.3186, 0.9993, 0.6755], ["Si", 0.9539, 0.4294, 0.6964], ["O", 0.0676, 0.3947, 0.6802], ["Si", 0.5224, 0.6811, 0.6441], ["Be", 0.0305, 0.7365, 0.909], ["O", 0.7564, 0.4511, 0.8373], ["O", 0.8716, 0.6748, 0.637], ["Be", 0.534, 0.4106, 0.8931], ["O", 0.4842, 0.7049, 0.8385], ["O", 0.2584, 0.2088, 0.8685], ["O", 0.5164, 0.5193, 0.8707], ["O", 0.1229, 0.3127, 0.9624], ["Be", 0.2865, 0.9735, 0.6424], ["O", 0.5995, 0.1194, 0.6583], ["O", 0.43, 0.2368, 0.727], ["O", 0.12, 0.1281, 0.8175], ["O", 0.4858, 0.0081, 0.9626], ["O", 0.9567, 0.7289, 0.8324], ["Be", 0.215, 0.6182, 0.6499], ["O", 0.3243, 0.5917, 0.7019]]}, "structure_after_r2scan": {"lattice_angstrom": [[9.567, 5.524, 0.0], [-9.567, 5.524, 0.0], [0.0, 0.0, 47.033]], "sites_fractional": [["Ga", 0.0141, 0.5011, 0.5968], ["Ga", 0.1661, 0.8352, 0.5943], ["Ga", 0.9985, 0.995, 0.5947], ["Ga", 0.1661, 0.3282, 0.5958], ["Ga", 0.338, 0.6677, 0.596], ["Ga", 0.3318, 0.1645, 0.5945], ["Ga", 0.5038, 0.5025, 0.5964], ["Ga", 0.6679, 0.8346, 0.5936], ["Ga", 0.4893, 0.9917, 0.5982], ["Ga", 0.6762, 0.3377, 0.5991], ["Ga", 0.8374, 0.6666, 0.5975], ["Ga", 0.8365, 0.1702, 0.5983], ["N", 0.1728, 0.6702, 0.5826], ["N", 0.3327, 0.0018, 0.5808], ["N", 0.1652, 0.1645, 0.5815], ["N", 0.3323, 0.4961, 0.5831], ["N", 0.4994, 0.8339, 0.5816], ["N", 0.5064, 0.3343, 0.5852], ["N", 0.6726, 0.6665, 0.5822], ["N", 0.8356, 0.0051, 0.5835], ["N", 0.6646, 0.1644, 0.5863], ["N", 0.8416, 0.4998, 0.5845], ["N", 0.9959, 0.8301, 0.5812], ["N", 0.0009, 0.3298, 0.5824], ["Ga", 0.1677, 0.6672, 0.5412], ["Ga", 0.3335, 0.0, 0.5406], ["Ga", 0.1664, 0.1665, 0.5406], ["Ga", 0.3329, 0.4994, 0.5414], ["Ga", 0.4991, 0.8337, 0.5409], ["Ga", 0.5015, 0.3337, 0.542], ["Ga", 0.6682, 0.6666, 0.5412], ["Ga", 0.834, 0.0016, 0.5414], ["Ga", 0.6658, 0.1659, 0.5427], ["Ga", 0.8347, 0.5004, 0.5421], ["Ga", 0.9989, 0.8325, 0.5406], ["Ga", 1.0, 0.3326, 0.5413], ["N", 0.0, 0.5, 0.5277], ["N", 0.1667, 0.8333, 0.5277], ["N", 0.0, 0.0, 0.5277], ["N", 0.1667, 0.3333, 0.5277], ["N", 0.3333, 0.6667, 0.5277], ["N", 0.3333, 0.1667, 0.5277], ["N", 0.5, 0.5, 0.5277], ["N", 0.6667, 0.8333, 0.5277], ["N", 0.5, 0.0, 0.5277], ["N", 0.6667, 0.3333, 0.5277], ["N", 0.8333, 0.6667, 0.5277], ["N", 0.8333, 0.1667, 0.5277], ["Ga", 0.0, 0.5, 0.4861], ["Ga", 0.1667, 0.8333, 0.4861], ["Ga", 0.0, 0.0, 0.4861], ["Ga", 0.1667, 0.3333, 0.4861], ["Ga", 0.3333, 0.6667, 0.4861], ["Ga", 0.3333, 0.1667, 0.4861], ["Ga", 0.5, 0.5, 0.4861], ["Ga", 0.6667, 0.8333, 0.4861], ["Ga", 0.5, 0.0, 0.4861], ["Ga", 0.6667, 0.3333, 0.4861], ["Ga", 0.8333, 0.6667, 0.4861], ["Ga", 0.8333, 0.1667, 0.4861], ["N", 0.1667, 0.6667, 0.4725], ["N", 0.3333, 1.0, 0.4725], ["N", 0.1667, 0.1667, 0.4725], ["N", 0.3333, 0.5, 0.4725], ["N", 0.5, 0.8333, 0.4725], ["N", 0.5, 0.3333, 0.4725], ["N", 0.6667, 0.6667, 0.4725], ["N", 0.8333, 1.0, 0.4725], ["N", 0.6667, 0.1667, 0.4725], ["N", 0.8333, 0.5, 0.4725], ["N", 0.0, 0.8333, 0.4725], ["N", 1.0, 0.3333, 0.4725], ["Ga", 0.1667, 0.6667, 0.4309], ["Ga", 0.3333, 1.0, 0.4309], ["Ga", 0.1667, 0.1667, 0.4309], ["Ga", 0.3333, 0.5, 0.4309], ["Ga", 0.5, 0.8333, 0.4309], ["Ga", 0.5, 0.3333, 0.4309], ["Ga", 0.6667, 0.6667, 0.4309], ["Ga", 0.8333, 1.0, 0.4309], ["Ga", 0.6667, 0.1667, 0.4309], ["Ga", 0.8333, 0.5, 0.4309], ["Ga", 0.0, 0.8333, 0.4309], ["Ga", 1.0, 0.3333, 0.4309], ["N", 0.0, 0.5, 0.4173], ["N", 0.1667, 0.8333, 0.4173], ["N", 0.0, 0.0, 0.4173], ["N", 0.1667, 0.3333, 0.4173], ["N", 0.3333, 0.6667, 0.4173], ["N", 0.3333, 0.1667, 0.4173], ["N", 0.5, 0.5, 0.4173], ["N", 0.6667, 0.8333, 0.4173], ["N", 0.5, 0.0, 0.4173], ["N", 0.6667, 0.3333, 0.4173], ["N", 0.8333, 0.6667, 0.4173], ["N", 0.8333, 0.1667, 0.4173], ["Ga", 0.0, 0.5, 0.3757], ["Ga", 0.1667, 0.8333, 0.3757], ["Ga", 0.0, 0.0, 0.3757], ["Ga", 0.1667, 0.3333, 0.3757], ["Ga", 0.3333, 0.6667, 0.3757], ["Ga", 0.3333, 0.1667, 0.3757], ["Ga", 0.5, 0.5, 0.3757], ["Ga", 0.6667, 0.8333, 0.3757], ["Ga", 0.5, 0.0, 0.3757], ["Ga", 0.6667, 0.3333, 0.3757], ["Ga", 0.8333, 0.6667, 0.3757], ["Ga", 0.8333, 0.1667, 0.3757], ["N", 0.1667, 0.6667, 0.3621], ["N", 0.3333, 1.0, 0.3621], ["N", 0.1667, 0.1667, 0.3621], ["N", 0.3333, 0.5, 0.3621], ["N", 0.5, 0.8333, 0.3621], ["N", 0.5, 0.3333, 0.3621], ["N", 0.6667, 0.6667, 0.3621], ["N", 0.8333, 1.0, 0.3621], ["N", 0.6667, 0.1667, 0.3621], ["N", 0.8333, 0.5, 0.3621], ["N", 0.0, 0.8333, 0.3621], ["N", 1.0, 0.3333, 0.3621], ["H", 0.3333, 1.0, 0.3404], ["H", 0.1667, 0.1667, 0.3404], ["H", 0.3333, 0.5, 0.3404], ["H", 0.5, 0.8333, 0.3404], ["H", 0.6667, 0.6667, 0.3404], ["H", 0.6667, 0.1667, 0.3404], ["H", 0.8333, 0.5, 0.3404], ["H", 0.0, 0.8333, 0.3404], ["H", 1.0, 0.3333, 0.3404], ["Ga", 0.9981, 0.5007, 0.0023], ["Ga", 0.1671, 0.8371, 0.0006], ["Ga", 0.0051, 0.0008, 0.9993], ["Ga", 0.1653, 0.3341, 0.9998], ["Ga", 0.3377, 0.6757, 0.9984], ["Ga", 0.3335, 0.1694, 0.0036], ["Ga", 0.5014, 0.5029, 0.9988], ["Ga", 0.6609, 0.8268, 0.0012], ["Ga", 0.5008, 0.0056, 0.0002], ["Ga", 0.6597, 0.3351, 0.9945], ["Ga", 0.8272, 0.6613, 0.0012], ["Ga", 0.8349, 0.167, 0.0023], ["N", 0.1697, 0.6714, 0.013], ["N", 0.3313, 0.0011, 0.0153], ["N", 0.1651, 0.1691, 0.0147], ["N", 0.3319, 0.5055, 0.0119], ["N", 0.5003, 0.8378, 0.0145], ["N", 0.5019, 0.3359, 0.0139], ["N", 0.6642, 0.6644, 0.0154], ["N", 0.8341, 0.9982, 0.0116], ["N", 0.6706, 0.1733, 0.0118], ["N", 0.8275, 0.4936, 0.0136], ["N", 0.9972, 0.8297, 0.0133], ["N", 0.9984, 0.3329, 0.0145], ["Ga", 0.1684, 0.6681, 0.0549], ["Ga", 0.3331, 0.9998, 0.0558], ["Ga", 0.1665, 0.1673, 0.0555], ["Ga", 0.3338, 0.5014, 0.0541], ["Ga", 0.4994, 0.8336, 0.0552], ["Ga", 0.5019, 0.3347, 0.0548], ["Ga", 0.6658, 0.6655, 0.0557], ["Ga", 0.8335, 0.9991, 0.0548], ["Ga", 0.6666, 0.1688, 0.0543], ["Ga", 0.8309, 0.4979, 0.0547], ["Ga", 0.9996, 0.8323, 0.055], ["Ga", 0.0003, 0.3334, 0.0557], ["N", 0.0, 0.5, 0.0688], ["N", 0.1667, 0.8333, 0.0688], ["N", 0.0, 0.0, 0.0688], ["N", 0.1667, 0.3333, 0.0688], ["N", 0.3333, 0.6667, 0.0688], ["N", 0.3333, 0.1667, 0.0688], ["N", 0.5, 0.5, 0.0688], ["N", 0.6667, 0.8333, 0.0688], ["N", 0.5, 0.0, 0.0688], ["N", 0.6667, 0.3333, 0.0688], ["N", 0.8333, 0.6667, 0.0688], ["N", 0.8333, 0.1667, 0.0688], ["Ga", 0.0, 0.5, 0.1104], ["Ga", 0.1667, 0.8333, 0.1104], ["Ga", 0.0, 0.0, 0.1104], ["Ga", 0.1667, 0.3333, 0.1104], ["Ga", 0.3333, 0.6667, 0.1104], ["Ga", 0.3333, 0.1667, 0.1104], ["Ga", 0.5, 0.5, 0.1104], ["Ga", 0.6667, 0.8333, 0.1104], ["Ga", 0.5, 0.0, 0.1104], ["Ga", 0.6667, 0.3333, 0.1104], ["Ga", 0.8333, 0.6667, 0.1104], ["Ga", 0.8333, 0.1667, 0.1104], ["N", 0.1667, 0.6667, 0.1241], ["N", 0.3333, 1.0, 0.1241], ["N", 0.1667, 0.1667, 0.1241], ["N", 0.3333, 0.5, 0.1241], ["N", 0.5, 0.8333, 0.1241], ["N", 0.5, 0.3333, 0.1241], ["N", 0.6667, 0.6667, 0.1241], ["N", 0.8333, 1.0, 0.1241], ["N", 0.6667, 0.1667, 0.1241], ["N", 0.8333, 0.5, 0.1241], ["N", 0.0, 0.8333, 0.1241], ["N", 1.0, 0.3333, 0.1241], ["Ga", 0.1667, 0.6667, 0.1657], ["Ga", 0.3333, 1.0, 0.1657], ["Ga", 0.1667, 0.1667, 0.1657], ["Ga", 0.3333, 0.5, 0.1657], ["Ga", 0.5, 0.8333, 0.1657], ["Ga", 0.5, 0.3333, 0.1657], ["Ga", 0.6667, 0.6667, 0.1657], ["Ga", 0.8333, 1.0, 0.1657], ["Ga", 0.6667, 0.1667, 0.1657], ["Ga", 0.8333, 0.5, 0.1657], ["Ga", 0.0, 0.8333, 0.1657], ["Ga", 1.0, 0.3333, 0.1657], ["N", 0.0, 0.5, 0.1793], ["N", 0.1667, 0.8333, 0.1793], ["N", 0.0, 0.0, 0.1793], ["N", 0.1667, 0.3333, 0.1793], ["N", 0.3333, 0.6667, 0.1793], ["N", 0.3333, 0.1667, 0.1793], ["N", 0.5, 0.5, 0.1793], ["N", 0.6667, 0.8333, 0.1793], ["N", 0.5, 0.0, 0.1793], ["N", 0.6667, 0.3333, 0.1793], ["N", 0.8333, 0.6667, 0.1793], ["N", 0.8333, 0.1667, 0.1793], ["Ga", 0.0, 0.5, 0.2209], ["Ga", 0.1667, 0.8333, 0.2209], ["Ga", 0.0, 0.0, 0.2209], ["Ga", 0.1667, 0.3333, 0.2209], ["Ga", 0.3333, 0.6667, 0.2209], ["Ga", 0.3333, 0.1667, 0.2209], ["Ga", 0.5, 0.5, 0.2209], ["Ga", 0.6667, 0.8333, 0.2209], ["Ga", 0.5, 0.0, 0.2209], ["Ga", 0.6667, 0.3333, 0.2209], ["Ga", 0.8333, 0.6667, 0.2209], ["Ga", 0.8333, 0.1667, 0.2209], ["N", 0.1667, 0.6667, 0.2345], ["N", 0.3333, 1.0, 0.2345], ["N", 0.1667, 0.1667, 0.2345], ["N", 0.3333, 0.5, 0.2345], ["N", 0.5, 0.8333, 0.2345], ["N", 0.5, 0.3333, 0.2345], ["N", 0.6667, 0.6667, 0.2345], ["N", 0.8333, 1.0, 0.2345], ["N", 0.6667, 0.1667, 0.2345], ["N", 0.8333, 0.5, 0.2345], ["N", 0.0, 0.8333, 0.2345], ["N", 1.0, 0.3333, 0.2345], ["H", 0.3333, 1.0, 0.2562], ["H", 0.1667, 0.1667, 0.2562], ["H", 0.3333, 0.5, 0.2562], ["H", 0.5, 0.8333, 0.2562], ["H", 0.6667, 0.6667, 0.2562], ["H", 0.6667, 0.1667, 0.2562], ["H", 0.8333, 0.5, 0.2562], ["H", 0.0, 0.8333, 0.2562], ["H", 1.0, 0.3333, 0.2562], ["O", 0.3628, 0.7355, 0.9574], ["O", 0.405, 0.1478, 0.8269], ["O", 0.6345, 0.4664, 0.7436], ["O", 0.0481, 0.9943, 0.9621], ["O", 0.2831, 0.1321, 0.6327], ["Si", 0.7796, 0.5926, 0.9323], ["O", 0.6315, 0.5453, 0.916], ["O", 0.8225, 0.4653, 0.9254], ["O", 0.3879, 0.3328, 0.916], ["O", 0.4669, 0.8681, 0.6857], ["O", 0.8679, 0.2291, 0.6383], ["Si", 0.4774, 0.394, 0.7322], ["Si", 0.6001, 0.8548, 0.6954], ["O", 0.602, 0.3081, 0.9559], ["O", 0.2877, 0.7817, 0.7275], ["Si", 0.607, 0.8058, 0.759], ["O", 0.8011, 0.5735, 0.7865], ["Be", 0.2243, 0.1254, 0.8405], ["Si", 0.1878, 0.605, 0.7931], ["Si", 0.5279, 0.5795, 0.8387], ["O", 0.8272, 0.0433, 0.8946], ["O", 0.0458, 0.0974, 0.7631], ["O", 0.0897, 0.4937, 0.6319], ["O", 0.5661, 0.7078, 0.6776], ["O", 0.6882, 0.6475, 0.8284], ["Si", 0.9824, 0.4901, 0.9318], ["Si", 0.2407, 0.2004, 0.9017], ["Be", 0.7748, 0.1075, 0.8232], ["Si", 0.3508, 0.7284, 0.8446], ["Si", 0.1934, 0.019, 0.9495], ["O", 0.6951, 0.176, 0.8294], ["O", 0.1501, 0.1055, 0.6803], ["Be", 0.8036, 0.1308, 0.7114], ["Be", 0.3155, 0.7363, 0.6991], ["O", 0.6805, 0.1673, 0.9127], ["O", 0.198, 0.9608, 0.8447], ["O", 0.0358, 0.4914, 0.7838], ["O", 0.6914, 0.784, 0.8796], ["O", 0.8115, 0.3879, 0.751], ["O", 0.7412, 0.9988, 0.694], ["Si", 0.7138, 0.4306, 0.7682], ["Be", 0.0647, 0.6994, 0.6819], ["O", 0.7459, 0.3791, 0.641], ["O", 0.1895, 0.9927, 0.7267], ["O", 0.1923, 0.6902, 0.6751], ["O", 0.1043, 0.2059, 0.9128], ["O", 0.5174, 0.5384, 0.6343], ["O", 0.3618, 0.6564, 0.6363], ["Si", 0.0403, 0.8393, 0.8539], ["O", 0.006, 0.9849, 0.6348], ["Be", 0.5669, 0.164, 0.8896], ["O", 0.4709, 0.4654, 0.7037], ["Be", 0.0424, 0.3448, 0.6478], ["Be", 0.0031, 0.8266, 0.6468], ["Si", 0.821, 0.9302, 0.8712], ["O", 0.8566, 0.1281, 0.9456], ["O", 0.6016, 0.3069, 0.7902], ["Be", 0.9627, 0.0881, 0.8203], ["O", 0.2176, 0.0515, 0.916], ["O", 0.4713, 0.6319, 0.9194], ["Be", 0.4432, 0.206, 0.7971], ["O", 0.2113, 0.6167, 0.8272], ["Si", 0.3534, 0.8476, 0.7573], ["Si", 0.1808, 0.9827, 0.6928], ["Si", 0.7346, 0.0585, 0.9194], ["O", 0.5763, 0.7657, 0.7247], ["O", 0.4408, 0.0455, 0.8763], ["Si", 0.324, 0.0947, 0.7466], ["Be", 0.5873, 0.6469, 0.8934], ["Be", 0.1726, 0.69, 0.887], ["O", 0.7677, 0.6041, 0.9656], ["O", 0.3066, 0.7099, 0.8773], ["O", 0.1318, 0.2672, 0.6361], ["O", 0.3837, 0.4082, 0.7575], ["O", 0.0898, 0.6346, 0.9158], ["Be", 0.4601, 0.5936, 0.7027], ["Be", 0.1725, 0.4801, 0.7066], ["Si", 0.8953, 0.0843, 0.7647], ["Be", 0.8344, 0.5348, 0.6534], ["O", 0.9238, 0.5441, 0.6811], ["O", 0.9629, 0.9155, 0.8684], ["Be", 0.4533, 0.3029, 0.9512], ["O", 0.8323, 0.0139, 0.841], ["O", 0.4024, 0.0134, 0.7565], ["Si", 0.1448, 0.1299, 0.6468], ["Be", 0.4686, 0.4961, 0.9318], ["O", 0.4554, 0.442, 0.9624], ["Be", 0.1509, 0.125, 0.7861], ["O", 0.4012, 0.9392, 0.6323], ["O", 0.6103, 0.7575, 0.9657], ["O", 0.8058, 0.2744, 0.6909], ["O", 0.8846, 0.1327, 0.7975], ["Si", 0.7457, 0.241, 0.657], ["Si", 0.7992, 0.5953, 0.8207], ["Be", 0.4587, 0.9801, 0.6654], ["Si", 0.5114, 0.7607, 0.9412], ["O", 0.0816, 0.7575, 0.8772], ["Si", 0.3737, 0.0105, 0.8456], ["O", 0.9036, 0.7321, 0.9193], ["O", 0.0442, 0.4745, 0.7251], ["O", 0.5666, 0.6625, 0.7749], ["O", 0.0454, 0.8312, 0.6815], ["Be", 0.9633, 0.4425, 0.7563], ["O", 0.5016, 0.8602, 0.7669], ["O", 0.4319, 0.467, 0.8134], ["O", 0.5902, 0.3079, 0.8965], ["O", 0.5976, 0.9076, 0.9248], ["O", 0.2963, 0.5605, 0.7797], ["O", 0.14, 0.8483, 0.6319], ["O", 0.8724, 0.1697, 0.7393], ["O", 0.997, 0.3636, 0.9192], ["Si", 0.4178, 0.5232, 0.7821], ["Be", 0.6918, 0.3049, 0.8224], ["Si", 0.0223, 0.247, 0.9354], ["O", 0.0099, 0.5111, 0.9646], ["O", 0.6395, 0.8236, 0.6312], ["O", 0.2373, 0.7625, 0.7815], ["O", 0.2999, 0.1487, 0.7774], ["O", 0.3235, 0.1605, 0.964], ["O", 0.7677, 0.9205, 0.7627], ["O", 0.3914, 0.8841, 0.8326], ["Be", 0.3526, 0.8769, 0.9551], ["O", 0.2079, 0.8795, 0.9593], ["Be", 0.6703, 0.3052, 0.9247], ["O", 0.3153, 0.9957, 0.676], ["Si", 0.9502, 0.4246, 0.6967], ["O", 0.0641, 0.39, 0.6805], ["Si", 0.5205, 0.6787, 0.6445], ["Be", 0.0208, 0.7253, 0.907], ["O", 0.7601, 0.4509, 0.8357], ["O", 0.8707, 0.6713, 0.6372], ["Be", 0.5313, 0.4051, 0.8928], ["O", 0.4765, 0.695, 0.8386], ["O", 0.2551, 0.204, 0.8685], ["O", 0.5123, 0.5126, 0.8704], ["O", 0.1162, 0.3059, 0.963], ["Be", 0.2841, 0.9697, 0.6428], ["O", 0.5967, 0.1167, 0.6585], ["O", 0.4199, 0.2283, 0.727], ["O", 0.1138, 0.1192, 0.8179], ["O", 0.4834, 0.0039, 0.9627], ["O", 0.9513, 0.7317, 0.8292], ["Be", 0.2126, 0.6148, 0.6504], ["O", 0.3192, 0.5882, 0.7019]]}, "definitions": "The barrier for holes is the channel's valence edge less the insulator's, and that for electrons is the insulator's conduction edge less the channel's. By our own rule, the glass's valence edge passes over one filled level for every 20 anions, which in oxides usually puts it 0.2 to 0.7 eV under the highest, and with nitrogen can put it further. Its conduction edge passes over up to as many empty levels that are spread over fewer than ten atoms.", "run_times": ["r²SCAN and HSE06 on the channel's crystal (4 atoms): 11 s on 16 vCPUs (Intel Xeon).", "melt, quench and vibrations of the glass with PET-MAD, 6 runs (130 atoms): 3,384 to 3,526 s each on 4 vCPUs (AMD EPYC).", "r²SCAN relaxation of the glass in the DFT code, 6 runs (130 atoms): 120 to 765 s each on 16 vCPUs (AMD EPYC, Intel Xeon).", "levels of the glass in the DFT code, once with HSE06 and twice with dielectric-dependent PBE0, 6 runs (130 atoms): 273 to 659 s each on 16 vCPUs (AMD EPYC, Intel Xeon).", "melt and quench of the insulator on the channel with PET-MAD, 10 runs (312 atoms): 750 to 2,808 s each on 16 vCPUs (AMD EPYC, Intel Xeon).", "r²SCAN relaxation of the stack in the DFT code, 10 runs (402 atoms): 304 to 641 s each on 16 vCPUs (AMD EPYC, Intel Xeon)."]}